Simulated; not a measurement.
{"formula": "Rb2SbBr5", "space_group": "I4mm", "property": "orbital make-up of the electronic states", "method": {"name": "r²SCAN+rVV10, with Löwdin's projections of the states", "program": "our DFT code", "known_error": "In our tests on 61 crystals, our DFT code and VASP agreed within 0.05 eV on a centre and 1 point on a share nine times in ten, but another choice of orbitals often changes a share by 10 to 60% of itself, and typically moves a centre by 0.1 eV, or by 0.3 for an early metal's d and 0.7 for a metal's p."}, "notes": ["Our DFT code projects the states on free atoms' orbitals, made orthogonal by Löwdin's method, and our own script averages over energy, so counts and shares are approximate.", "A shell's centre is the mean energy of the middle 80% of its filled states, over all its element's atoms, and its marks are the means around their 10% and 90% points. Its count includes its share of the bonds, so a formally empty shell has one too.", "Energies are from the valence-band top, and states are counted down to −17 eV. A shell may have gaps between its marks, so its centre is a mean and needn't be a level. Weight in a distant band can pull a mark far out, and the centre too.", "The shares of the highest filled and the lowest empty state are means over any states that are degenerate with them. Those within 0.3 eV can differ, since a flatter band nearby can outweigh that state.", "The rest of the states lies in shells that aren't named, such as most elements' outer s, or in no orbital, as between the atoms. Most metals' empty p shells aren't projected on, so their neighbours' counts and shares take in part of that weight.", "These states are calculated without spin–orbit coupling, which would split Br 4p, Rb 4p and Sb 5p.", "The remaining notes are on the crystal's structure and ground state.", "The gap of a halide in r²SCAN+rVV10 is typically 25 to 35% too narrow, by our tests."], "values": {"filled_shells": {"Rb 4p": {"electrons_per_atom": 6.0, "centre_eV": -9.83, "lower_mark_eV": -9.9, "upper_mark_eV": -9.8}, "Sb 5s": {"electrons_per_atom": 1.9, "centre_eV": -7.63, "lower_mark_eV": -12.0, "upper_mark_eV": -0.5}, "Sb 5p": {"electrons_per_atom": 2.3, "centre_eV": null, "lower_mark_eV": null, "upper_mark_eV": -1.9}, "Br 4p": {"electrons_per_atom": 5.5, "centre_eV": -1.7, "lower_mark_eV": -3.5, "upper_mark_eV": -0.6}}, "shares_within_0.3_eV_of_the_valence_band_top_percent": {"Br 4p": 76, "Sb 5s": 15, "Sb 5p": 8, "the rest": 1}, "shares_within_0.3_eV_of_the_conduction_band_bottom_percent": {"Sb 5p": 54, "Br 4p": 28, "Sb 5s": 4, "the rest": 15}, "shares_of_the_highest_filled_state_percent": {"Br 4p": 77, "Sb 5s": 15, "Sb 5p": 7, "the rest": 1}, "shares_of_the_lowest_empty_state_percent": {"Sb 5p": 52, "Br 4p": 27, "Sb 5s": 5, "the rest": 16}}, "structure": {"cell": {"a": 7.918, "c": 9.266}, "sites": [["Rb", "4b", 0, 0.5, 0], ["Sb", "2a", 0, 0, 0.2363], ["Br", "2a", 0, 0, 0.5075], ["Br", "8c", 0.2484, 0.2484, 0.2516]], "relaxed_in": "r²SCAN+rVV10", "starting_structure": "a calculated one from the Alexandria database"}, "ground_state": {"method": "r²SCAN+rVV10", "program": "our DFT code", "energy_above_hull_meV_per_atom": 27, "magnetic_order": "none"}, "notes_on_the_results": {"notes": ["Part of Sb 5p lies far down, among the s bands, which pull its lower mark down to −12.2 eV, and can pull its centre too, which comes out at −4.12 eV, so neither is given as a value.", "The highest energy at which Rb 4p holds most of the states is −9.76 eV, and the next band begins 1.15 eV above that."]}, "run_times": {"this_property": ["Our DFT code, r²SCAN+rVV10 single point with density of states (8 atoms, 5×5×5 k-mesh, 10×10×10 k-mesh for the density of states): 17 s on 16 vCPUs (Intel Xeon)."]}}